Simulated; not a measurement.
{"formula": "V3Rh2Ir", "space_group": "Cmmm", "property": "magnetic ground state among collinear orders", "method": {"name": "r²SCAN", "program": "dft", "known_error": "On metals of V to Ni other than oxides and halides in our tests, it told rightly whether a magnet has a net moment or is an antiferromagnet in 82 of 96, made strong magnets' net moments 14% too large on average, and gave moments to 13 of 22 that have no magnetic order. Its competing phases and elements may have used any of our builds. Put on one zero, their energies agreed within 0.13 meV per atom in nine of ten, but about one magnetic run in fifty ended in another state."}, "notes": ["The moments are spins alone, and a site's is that within a sphere whose radius is about 0.4 of its atom's shortest bond.", "A label such as V1 counts that element's sites, in the structure's order.", "The values with spin–orbit coupling rest on a further run, with no atom moved and the spins started along c. All the others leave it out.", "Plain r²SCAN's moments in the antiferromagnetic metals that we tested were about right where the measured ones are large, but 1 to 2 μB too high where those are about 2 μB or less. Plain r²SCAN also gives moments, small or large, to many metals that have no magnetic order."], "caution": "Some of these results are doubtful; see the notes after them.", "structure": {"cell": {"a": 3.87, "b": 11.682, "c": 7.229}, "sites": [["V", "4k", 0, 0, 0.2505], ["V", "8n", 0, 0.332, 0.2503], ["Rh", "2b", 0.5, 0, 0], ["Rh", "2c", 0.5, 0, 0.5], ["Rh", "4i", 0, 0.1668, 0], ["Ir", "4j", 0, 0.166, 0.5]], "relaxed_in": "r²SCAN", "starting_structure": "a calculated one from the Alexandria database"}, "values": {"magnetic_order": "antiferromagnetic", "kind_of_order_is_decided_in_this_method": true, "net_moment_μB_per_formula_unit": 0.0, "site_moments_μB": {"V1": [1.06, -1.06], "V2": [0.8, -0.8]}, "with_spin_orbit": {"sizes_of_spin_moments_μB": {"V": {"from": 0.77, "to": 1.07}}}, "without_it_on_the_same_k_points": {"sizes_of_spin_moments_μB": {"V": {"from": 0.77, "to": 1.07}}}, "list_of_orders": [{"order": "the ground state's order (spins opposed in half of the V2–V2 pairs at 2.72 Å, half of the V1–V2 pairs at 2.75 Å, all of the V1–V1 pairs at 3.61 Å and all of the V2–V2 pairs at 3.61 Å)", "energy_meV_per_magnetic_atom": -3.8}, {"order": "spins opposed in none of the V2–V2 pairs at 2.72 Å, all of the V1–V2 pairs at 2.75 Å, none of the V1–V1 pairs at 3.61 Å and half of the V2–V2 pairs at 3.61 Å", "energy_meV_per_magnetic_atom": -1.9}, {"order": "spins opposed in half of the V2–V2 pairs at 2.72 Å, half of the V1–V2 pairs at 2.75 Å, all of the V1–V1 pairs at 3.61 Å and half of the V2–V2 pairs at 3.61 Å", "energy_meV_per_magnetic_atom": -1.5}, {"order": "spins opposed in all of the V2–V2 pairs at 2.72 Å, none of the V1–V2 pairs at 2.75 Å, all of the V1–V1 pairs at 3.61 Å and all of the V2–V2 pairs at 3.61 Å", "energy_meV_per_magnetic_atom": -0.2}, {"order": "spins opposed in none of the V2–V2 pairs at 2.72 Å, all of the V1–V2 pairs at 2.75 Å, none of the V1–V1 pairs at 3.61 Å and none of the V2–V2 pairs at 3.61 Å (0.7 μB on V)", "energy_meV_per_magnetic_atom": 0}]}, "ground_state": {"method": "r²SCAN", "program": "dft", "energy_above_hull_meV_per_atom": 40}, "notes_on_the_results": {"notes": ["By their coarse meshes of k-points, the list's energies can be several meV off.", "Spins are opposed in half of the V2–V2 pairs at 2.72 Å and in half of the V1–V2 pairs at 2.76 Å.", "This is the lowest state found from 35 collinear starts. The list's distances and energies, per V, are from rougher runs with fewer k-points, on the structure relaxed from parallel spins. With the two compared states relaxed and with the full k-points, this state lies 5.3 meV per V below the state that parallel spins led to. Some spins of a parallel start turned over by themselves, so there is no relaxed parallel state to compare with. The list leaves out further states, from −0.3 up.", "In its magnetic order, a distortion strains the crystal by up to 0.3%, which is averaged out in the structure that is given."]}}